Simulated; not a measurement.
{"formula": "Ca2Ta2O7", "space_group": "C2/m", "property": "point defect", "of": {"defect": "N on O's site", "site": ["O", "2c", 0, 0, 0.5]}, "method": {"name": "HSE06 supercell at one k-point, with the atoms held where r²SCAN left them after a search in PBEsol, and corrected for its size", "program": "VASP 6.6.1, with our DFT code for the band gap and the permittivities, and pydefect 0.10.1 for the correction"}, "notes": ["Only the nearest neighbours are listed, so longer bonds may be left out.", "The remaining notes are on the crystal's structure and ground state.", "In a wide-gap oxide of Ti, V, Nb, Ta, Mo or W, the gap in r²SCAN is typically 0 to 15% below the measured edge of absorption, by our tests."], "caution": "Some of these results are doubtful; see the notes after them.", "values": {"host_band_gap_eV": 6.25, "stable_charges": [3, 2, 0, -1], "further_charges_may_be_stable": true, "transition_levels": [{"charges": "+3/+2", "above_valence_band_eV": 0.01, "below_conduction_band_eV": 6.24}, {"charges": "+2/0", "above_valence_band_eV": 1.84, "below_conduction_band_eV": 4.41}, {"charges": "0/-1", "above_valence_band_eV": 2.31, "below_conduction_band_eV": 3.94}]}, "structure": {"cell": {"a": 6.709, "b": 9.698, "c": 5.514, "beta": 100.68}, "sites": [["Ca", "4g", 0, 0.3122, 0], ["Ta", "4i", 0.255, 0, 0.3906], ["O", "2c", 0, 0, 0.5], ["O", "4i", 0.4345, 0, 0.707], ["O", "8j", 0.2265, 0.1588, 0.2055]], "relaxed_in": "r²SCAN", "starting_structure": "a calculated one from the Alexandria database"}, "ground_state": {"method": "r²SCAN", "program": "our DFT code", "energy_above_hull_meV_per_atom": 58, "magnetic_order": "none"}, "notes_on_the_results": {"notes": ["Charges from +3 to −1 were calculated, in a supercell of 66 atoms whose images lie 9.7 Å apart. There, at one mean-value k-point, away from Γ, VASP relaxed 21 defect structures with PBEsol, and then, with r²SCAN, the best at each charge that the defect held. A relaxation stops, often at its first step in the second functional, once it is predicted to gain under 4 meV more in the first or 8 meV in the second, and that gain is counted. One that runs out of steps may have up to 50 meV left. The size correction (after Kumagai and Oba) uses a static permittivity of 6.7 to 14.2 by axis. Of three sites it is on the one that is lowest at a charge of −1, by 0.01 and 0.73 eV in PBEsol. Its other charges were started only there, and on another site its levels may differ.", "VASP then ran HSE06 on five of the defect's structures and on the perfect cell, with the atoms held. Those are the states that were stable in r²SCAN or might become so, and the hybrid hasn't tested any other charge. The valence-band top is the perfect cell's highest level, moved by r²SCAN's step from its k-point to the true top, and the gap of 6.2 eV is HSE06's by our DFT code. These values leave out spin–orbit coupling, which narrows the ground state's gap by 0.05 eV.", "As the Fermi level rises through the gap, the defect's charge goes from +3 to +2, then 0, then −1. (+3/+2) lies 0.01 eV above the valence-band top and 6.24 eV below the conduction-band bottom. (+2/0) lies 1.84 eV above the valence-band top and 4.41 eV below the conduction-band bottom. It takes more than one electron at once, but there the charge +1 lies 0.08 eV higher, so near that a negative U isn't shown. (0/−1) lies 2.31 eV above the valence-band top and 3.94 eV below the conduction-band bottom.", "Counting from the valence-band top, the study from r²SCAN's energies, in the same gap, has (+3/+2) at 0.08 eV; (+2/0) at 1.65 eV; (0/−1) at 2.30 eV.", "At a charge of −1, it has 2 Ta at 1.87 Å, where O had 2 Ta at 1.92 Å. At a charge of 0, with one unpaired electron and 66% of the atoms' spin on one N, it has 2 Ta at 1.97 Å, where O had 2 Ta at 1.92 Å. At a charge of +2, with one unpaired electron and 87% of the atoms' spin on one N and one O, it has 1 O at 1.35 Å and 1 Ta at 2.04 Å, where O had 2 Ta at 1.92 Å (of which 1 Ta is now 2.20 Å away), and lies 0.5 Å off the site, and one O atom has moved 1.3 Å towards the defect's site. At a charge of +3, it has 1 O at 1.26 Å, where O had 2 Ta at 1.92 Å (of which 2 Ta are now 2.12 to 2.28 Å away), and lies 0.5 Å off the site, and one O atom has moved 1.4 Å towards the defect's site.", "At a charge of +3, HSE06 leaves a force of 1.5 eV/Å, net of any in the perfect cell, on an atom, so that state might gain up to some tenths of an eV by relaxing.", "That near the valence-band top, and at so high a charge, (+3/+2) may not lie in the gap at all, given the error of the correction for the cell's size.", "In the study in r²SCAN, the last hole at a charge of +3 is bound hardly more deeply, if at all, than one that traps itself in the perfect crystal, which gains 0.75 eV with its self-interaction avoided. So it may belong or pass to the host, and that charge may not be stable. In such a compound of Ta, HSE06's gap may be too wide as well as too narrow, and the levels' depths err with it.", "The remaining notes are on the crystal's structure and ground state.", "The crystal lies 58 meV per atom above another structure of this formula, one built by analogy with a form of Ca₂Nb₂O₇, in space group P2_1.", "Another structure of this formula, a measured one (COD 1001177) in space group Fd-3m, lies 42 meV per atom below the crystal."], "on_the_method": {"known_error": "Only two deep acceptors' levels were checked, which were 0.06 and 0.13 eV deeper than measured."}}, "run_times": {"this_property": ["Our DFT code, r²SCAN single point (11 atoms, 60 k-points): 6 s on 4 vCPUs (AMD EPYC).", "Our DFT code, HSE06 single point with band energies (11 atoms, 30 k-points, bands at 7 k-points): 57 s on 16 vCPUs (AMD EPYC).", "Our DFT code, r²SCAN single point with band energies (11 atoms, 135 k-points, bands at 4 k-points): 7 s on 4 vCPUs (AMD EPYC).", "Our DFT code, r²SCAN DFPT Γ-point phonons, permittivity and Born charges with their ground state (11 atoms, 60 k-points, further k-points of its own for the field's response): 20 s on 16 vCPUs (AMD EPYC).", "pydefect, finite-size charge corrections, 27 runs: 2 to 3 s each on 4 vCPUs (AMD EPYC), summing to 70 s.", "Its runs, timed or not, include those on the perfect crystal, and the semilocal search for the defect's structures."]}}